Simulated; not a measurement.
{"formula": "BiScO3", "space_group": "C2/m", "property": "infrared spectrum", "method": {"name": "r²SCAN, from the harmonic vibrations at Γ and the Born charges", "program": "dft", "known_error": "In our tests of r²SCAN on 200 measured infrared and Raman lines of 41 crystals, half of the frequencies were within 1.6% and nine in ten within 7%, soft ones worst, but no intensity was compared with a measurement."}, "notes": ["By symmetry, the optical modes are 10Ag + 5Bg, seen in Raman spectra alone; and 4Au + 8Bu, seen in infrared spectra alone.", "Only a few kinds of bond are examined in naming a mode's motion, so it may also stretch others.", "The lines are at their harmonic, transverse frequencies, and a negative one is imaginary. Stability away from Γ wasn't calculated. Intensities are areas, averaged over directions and for a mole of the formula as it's written. A relative one has the largest as 100, and is null where symmetry forbids the line. Brackets give the direction of the field that is absorbed. Only the main shares of the kinetic energy are given.", "The values leave out spin–orbit coupling.", "The remaining notes are on the crystal's structure and ground state.", "With spin–orbit coupling a gap in r²SCAN is usually too narrow, so it needn't be nearer the real one than the gap without."], "caution": "Some of these results are doubtful; see the notes after them.", "values": {"infrared_active_lines": 12, "strongest_line_cm-1": null, "as_calculated_for_the_unstable_structure": {"strongest_line_cm-1": 348, "its_intensity_km_per_mol": 1274, "total_intensity_km_per_mol": 5303, "highest_polar_longitudinal_frequency_cm-1": 632, "lines": [{"frequency_cm-1": -44, "symmetry": "Bg", "relative_intensity": null, "raman_active": true, "kinetic_energy": "Bi 82%, O 18%"}, {"frequency_cm-1": 96, "symmetry": "Ag", "relative_intensity": null, "raman_active": true, "kinetic_energy": "Bi 94%"}, {"frequency_cm-1": 106, "symmetry": "Au (∥ b)", "relative_intensity": 28, "raman_active": false, "kinetic_energy": "O 46%, Bi 28%, Sc 26%"}, {"frequency_cm-1": 122, "symmetry": "Ag", "relative_intensity": null, "raman_active": true, "kinetic_energy": "Bi 91%"}, {"frequency_cm-1": 152, "symmetry": "Bg", "relative_intensity": null, "raman_active": true, "kinetic_energy": "O 75%, Bi 16%"}, {"frequency_cm-1": 155, "symmetry": "Bu (⊥ b)", "relative_intensity": 28, "raman_active": false, "kinetic_energy": "O 41%, Sc 30%, Bi 29%"}, {"frequency_cm-1": 168, "symmetry": "Au (∥ b)", "relative_intensity": 5, "raman_active": false, "kinetic_energy": "O 70%, Sc 28%"}, {"frequency_cm-1": 184, "symmetry": "Bu (⊥ b)", "relative_intensity": 4, "raman_active": false, "kinetic_energy": "Sc 40%, O 36%, Bi 25%"}, {"frequency_cm-1": 241, "symmetry": "Bg", "relative_intensity": null, "raman_active": true, "kinetic_energy": "Sc 86%"}, {"frequency_cm-1": 253, "symmetry": "Ag", "relative_intensity": null, "raman_active": true, "kinetic_energy": "Sc 64%, O 32%"}, {"frequency_cm-1": 295, "symmetry": "Ag", "relative_intensity": null, "raman_active": true, "kinetic_energy": "Sc 54%, O 46%", "motion": "stretches Sc–O"}, {"frequency_cm-1": 305, "symmetry": "Bu (⊥ b)", "relative_intensity": 69, "raman_active": false, "kinetic_energy": "O 66%, Sc 34%", "motion": "stretches Sc–O"}, {"frequency_cm-1": 318, "symmetry": "Ag", "relative_intensity": null, "raman_active": true, "kinetic_energy": "O 78%, Sc 21%"}, {"frequency_cm-1": 348, "symmetry": "Bg", "relative_intensity": null, "raman_active": true, "kinetic_energy": "O 98%", "motion": "stretches Bi–O"}, {"frequency_cm-1": 348, "symmetry": "Au (∥ b)", "relative_intensity": 100, "raman_active": false, "kinetic_energy": "O 77%, Sc 22%", "motion": "stretches Bi–O"}, {"frequency_cm-1": 370, "symmetry": "Ag", "relative_intensity": null, "raman_active": true, "kinetic_energy": "O 55%, Sc 41%", "motion": "stretches Sc–O"}, {"frequency_cm-1": 377, "symmetry": "Bu (⊥ b)", "relative_intensity": 94, "raman_active": false, "kinetic_energy": "Sc 55%, O 45%", "motion": "stretches Sc–O"}, {"frequency_cm-1": 390, "symmetry": "Bu (⊥ b)", "relative_intensity": 19, "raman_active": false, "kinetic_energy": "O 96%", "motion": "stretches Sc–O and Bi–O"}, {"frequency_cm-1": 402, "symmetry": "Ag", "relative_intensity": null, "raman_active": true, "kinetic_energy": "O 96%", "motion": "stretches Sc–O"}, {"frequency_cm-1": 411, "symmetry": "Bu (⊥ b)", "relative_intensity": 28, "raman_active": false, "kinetic_energy": "O 94%", "motion": "stretches Sc–O and Bi–O"}, {"frequency_cm-1": 461, "symmetry": "Ag", "relative_intensity": null, "raman_active": true, "kinetic_energy": "O 94%"}, {"frequency_cm-1": 490, "symmetry": "Ag", "relative_intensity": null, "raman_active": true, "kinetic_energy": "O 96%", "motion": "stretches Bi–O"}, {"frequency_cm-1": 493, "symmetry": "Au (∥ b)", "relative_intensity": 22, "raman_active": false, "kinetic_energy": "O 91%", "motion": "stretches Sc–O"}, {"frequency_cm-1": 507, "symmetry": "Bu (⊥ b)", "relative_intensity": 3, "raman_active": false, "kinetic_energy": "O 97%", "motion": "stretches Sc–O"}, {"frequency_cm-1": 522, "symmetry": "Bu (⊥ b)", "relative_intensity": 18, "raman_active": false, "kinetic_energy": "O 95%", "motion": "stretches Bi–O"}, {"frequency_cm-1": 551, "symmetry": "Bg", "relative_intensity": null, "raman_active": true, "kinetic_energy": "O 95%", "motion": "stretches Sc–O"}, {"frequency_cm-1": 562, "symmetry": "Ag", "relative_intensity": null, "raman_active": true, "kinetic_energy": "O 95%", "motion": "stretches Sc–O"}]}}, "structure": {"cell": {"a": 11.039, "b": 3.971, "c": 6.573, "beta": 97.07}, "sites": [["Bi", "4i", 0.124, 0, 0.3504], ["Sc", "4i", 0.3658, 0, 0.0815], ["O", "4i", 0.1651, 0, 0.0093], ["O", "4i", 0.3167, 0, 0.3782], ["O", "4i", 0.4475, 0, 0.8021]], "relaxed_in": "r²SCAN", "starting_structure": "a calculated one from the Alexandria database"}, "ground_state": {"method": "r²SCAN", "program": "dft", "energy_above_hull_meV_per_atom": 38, "magnetic_order": "none"}, "notes_on_the_results": {"notes": ["The second strongest line, at 377 cm⁻¹, is 94% as strong as the strongest, so a small error could make them change places. No line or strength counts as a value, since the structure is unstable.", "The Born charges, as means over directions and each element's atoms, are 4.07 for Bi, 3.93 for Sc and −2.66 for O. A line's dipole needn't follow from the mean Born charges, since their principal values run from 2.93 to 5.05 for Bi and from −3.45 to −1.95 for O.", "An imaginary frequency means that in r²SCAN the crystal would distort along that vibration. Moving the atoms along the vibration at 44i cm⁻¹ would lower the space group to P-1.", "The remaining notes are on the crystal's structure and ground state.", "Another structure of this formula, one from the Materials Project in space group C2/c, lies 13 meV per atom below the crystal.", "Without spin–orbit coupling, a wide gap in r²SCAN of an oxide of Bi is typically within about 10% of the measured edge of absorption."]}, "run_times": {"this_property": ["r²SCAN DFPT Γ-point phonons, permittivity and Born charges with their ground state (10 atoms, 72 k-points, further k-points of its own for the field's response): 28 s on 16 vCPUs (AMD EPYC)."]}}